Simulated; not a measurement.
{"formula": "SrLaCuSe2S", "space_group": "Cmcm", "property": "spin–orbit splittings at the band edges", "method": {"name": "r²SCAN with spin–orbit coupling", "program": "dft", "known_error": "In our tests on 11 semiconductors with no atom heavier than tellurium, r²SCAN's split-off energies were typically 5% under the measured ones (in Carrier and Wei, arXiv:cond-mat/0403409), while its gaps are usually too narrow, and its spin splittings have had only one test against measurement (Sakano et al., arXiv:1205.3005)."}, "notes": ["The bands, and so the gap, were made self-consistent with spin–orbit coupling, with no atom moved.", "The crystal has an inversion, which with time reversal keeps every level twofold, so no band's spins are split.", "Coordinates of k are in the reciprocal axes of the conventional cell.", "The remaining notes are on the crystal's structure and ground state.", "r²SCAN+rVV10 puts Cu's and Ag's filled d levels too high, so such a compound's gap is typically 0.6 to 1.1 eV too narrow, and can close."], "values": {"r²SCAN_gap_without_the_coupling_eV": 1.5, "r²SCAN_gap_with_the_coupling_eV": 1.47, "valence_top_at": "Γ", "conduction_bottom_at": "zone-boundary point k = (0, 1, 0)", "valence_split_off_energy_eV": 0.078, "valence_spin_splitting_meV": 0, "valence_spin_splitting_coefficient_α_eV_Å": 0, "conduction_spin_splitting_meV": 0, "conduction_spin_splitting_coefficient_α_eV_Å": 0}, "structure": {"cell": {"a": 4.136, "b": 13.277, "c": 10.838}, "sites": [["Sr", "4c", 0, 0.2622, 0.25], ["La", "4a", 0, 0, 0], ["Cu", "4c", 0, 0.5279, 0.25], ["Se", "8f", 0, 0.3523, 0.5773], ["S", "4c", 0, 0.9292, 0.25]], "relaxed_in": "r²SCAN+rVV10", "starting_structure": "a calculated one from the Open Quantum Materials Database"}, "ground_state": {"method": "r²SCAN+rVV10", "program": "dft", "energy_above_hull_meV_per_atom": 30, "magnetic_order": "none"}, "notes_on_the_results": {"notes": ["Without the coupling, the valence edge at Γ has three levels within 22 meV. With it, the second pair of levels there lies 15 meV lower than the first, and the third 87 meV lower. That fits one threefold level which the crystal field has split, with a split-off energy of 78 meV, though the levels' orbitals weren't examined.", "Without the coupling, the conduction edge isn't a threefold level that lies clear of the other bands, so it gets no split-off energy."]}, "run_times": {"this_property": ["r²SCAN single point, 2 runs (12 atoms): 11 s (48 k-points) and 18 s (144 k-points) on 4 vCPUs (AMD EPYC).", "r²SCAN single point with band energies, 2 runs (12 atoms, 48 k-points): 13 s (bands at 8 k-points) and 25 s (bands at 52 k-points) on 4 vCPUs (AMD EPYC).", "r²SCAN+SOC single point with band energies (12 atoms, 48 k-points, with a search for the band edges over many further k-points): 25 s on 16 vCPUs (AMD EPYC).", "Together these used 11 vCPU-minutes."]}}